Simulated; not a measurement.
{"film": "amorphous In–Ga–Zn oxide (In:Ga:Zn = 3:2:1)", "defect": "one H in an oxygen vacancy", "method": "Plane-wave PAW DFT in VASP 6.6.1, with the potentials In_d, Ga_d_GW, Zn, O and H, at 450 eV, in a periodic amorphous cell of about 72 metal atoms, made self-consistent at the one k-point (¼, ¼, ¼). Each run begins with a rough one in PBEsol, which in a charged cell gives a BRMIX warning, as it starts from neutral atoms. Every run is a single point at a structure that r²SCAN relaxed in our DFT code, in a cell that a learned potential had quenched. A defect's structure is a minimum from a search about one site. It needn't be the lowest there, nor its charge the stable one. The cell has one defect for about 100 O, and a uniform background cancels any charge. Its O are matched to the perfect film's by the least movement, which also names any vacant site, and a distance from the defect is from the nearest of that site and its H. r²SCAN and LAK are meta-GGAs, and HSE06 is a screened hybrid. A quadrupole coupling, as NMR sees it, is C_Q = eQV_zz/h, where V_zz is the largest principal value in size of the electric field gradient at the nucleus, with the atoms at rest and no spin. η is that tensor's asymmetry, from 0 to 1, and near 1 the sign of C_Q means little. Q is 2.85783 for ²H, −25.58 for ¹⁷O, 772 for ¹¹⁵In, 107 for ⁷¹Ga and 122 for ⁶⁷Zn, in mb (Pyykkö, Mol. Phys. 116, 1328, 2018), the last good to 8%. The cores are frozen, so their polarisation is left out. The atoms described are any H, any hydroxyl's O, the nearest metal to any H on metal and, where electrons are trapped, the nearby metal or pair of metals whose spheres gain most s electrons in r²SCAN. Beside an H, those must also match the metals that hold the electrons in our DFT code. If that leaves no O or no metal, the most changed one is added, which is that within 4 Å whose 1s level the defect moves most, up or down. In, Ga and Zn count as bonded to O within 2.65, 2.35 and 2.5 Å, and to H within 2.45, 2.2 and 2.25, and H to O within 1.3.", "film's_making": "The film is modelled by 8 cubic, periodic and stoichiometric cells of 174 atoms, with no surface and no hydrogen of their own. A learned potential cooled each from a melt, at 10 K/ps from 1,900 to 700 K, at no pressure. r²SCAN relaxed the cells to zero pressure, though a cube keeps a shear stress of about 1 GPa, and aged them: it put a vacancy (neutral, and +2) or a proton at each O, or a hydride beside each metal atom, relaxed, undid that and relaxed again, and kept any form that was over 0.04 eV lower with no O–O or metal–metal bond. A wider search can still find lower ones. A sputtered or ALD film isn't made so, and its structure may differ.", "known_errors": "Against PySCF's r²SCAN with all electrons in 11 small molecules, the gradients at In, Ga and Zn were on average 10 to 12% too small with the usual potentials, and 2 to 4% with semicore ones, which free the next s and p shells. With either they were about 4% too small at O, and 3% too large at H. In four cells of amorphous InGaZnO₄, semicore potentials raised In's by 10%, Ga's by 9% and Zn's by 4%. No value here is corrected for that. In five defects' cells with the usual potentials, a cutoff of 600 eV or four k-points moved an element's in r²SCAN by under 1% on average. No larger cell was tried, and no second code has repeated a film.", "lab_check": "Against seven measured couplings of Zn, Ga and O in crystalline oxides and hydroxides, r²SCAN's median miss was 20%, which misses our bar of 15%, LAK's 20% and HSE06's 18%. r²SCAN's were 20 to 26% too small at three Ga, 43% at the one Zn, and up to 17% too large at three O. With semicore potentials, which we tried afterwards, its median miss was 18%. We found none at In or H, or in a film.", "series": "Quadrupole couplings: single H atoms in oxygen vacancies in amorphous In–Ga–Zn oxide (In:Ga:Zn = 3:2:1)", "cell": {"name": "cell 2, site 82", "atoms_with_no_defect": "In36 Ga24 Zn12 O102", "side_Å": 13.08, "film's_density_g/cm³": 6.15}, "charge": "+1", "hydrogen_is": "H on metal", "metals_about_the_vacant_site_in_the_perfect_film": "In2Zn", "atoms_within_4_Å_of_the_defect_or_described_below,_by_their_numbers_in_this_cell,_xyz_in_Å": "the vacant site: 0.43 -0.54 0.44; H 173: 0.00 0.00 0.00; In 3: -0.24 -1.26 -1.22; Zn 67: 0.59 1.74 0.58; O 172: 0.00 -2.86 0.19; O 139: -1.30 1.80 1.00; In 1: -0.62 -2.31 2.05; O 107: 2.67 0.78 -0.02; O 142: -0.52 -0.45 2.91; O 162: 1.68 -0.95 -2.11; Ga 57: 3.05 -0.81 -0.79; O 87: -2.29 -0.51 -1.84; O 93: 0.84 2.81 -1.08; Ga 38: -1.73 0.90 2.53; O 166: 3.26 -2.41 0.08; O 72: 1.96 2.41 1.81; O 101: -0.15 1.14 -3.49; In 10: 1.76 -3.98 0.18; Ga 44: -0.34 2.82 -2.44; O 102: 3.56 -0.79 2.52; O 153: -2.10 2.37 -2.15; Zn 69: 1.84 0.87 -3.31; O 151: -1.08 -2.74 -2.64", "about_this_form": ["The film doesn't go back once this defect is undone, so its changes include a lasting rearrangement."], "nuclei": [{"nucleus": "²H of atom 173", "is": "an H on metal", "neighbours_(and_how_many_O_each_metal_has)": "In at 1.77 Å (4 O), Zn at 1.93 Å (4 O); nearest O at 2.43 and 2.78 Å", "C_Q_MHz": {"r²SCAN": 0.069, "LAK": 0.072, "HSE06": 0.071}, "η": {"r²SCAN": 0.11, "LAK": 0.11, "HSE06": 0.12}}, {"nucleus": "¹⁷O of atom 153", "is": "the most changed O within 4 Å", "neighbours_(and_how_many_O_each_metal_has)": "Ga at 1.84 Å (4 O), Ga at 2.10 Å (5 O), In at 2.26 Å (5 O), In at 2.43 Å (6 O)", "from_the_defect_Å": 3.83, "in_the_perfect_film": "Ga at 1.82 Å (4 O), Ga at 1.97 Å (5 O), In at 2.22 Å (6 O)", "moved_from_there_Å": 0.3, "in_the_perfect_film_in_r²SCAN": {"C_Q_MHz": 5.43, "η": 0.16}, "C_Q_MHz": {"r²SCAN": 1.59, "LAK": 1.48, "HSE06": 1.66}, "η": {"r²SCAN": 0.55, "LAK": 0.5, "HSE06": 0.61}}, {"nucleus": "¹¹⁵In of atom 3", "is": "the nearest metal to an H on metal", "neighbours": "O at 2.14, 2.15, 2.22 and 2.27 Å; H at 1.77 Å; nearest metal Ga at 2.98 Å", "from_the_defect_Å": 1.77, "in_the_perfect_film": "O at 2.04, 2.13, 2.13, 2.22 and 2.24 Å; nearest metal Ga at 2.92 Å", "moved_from_there_Å": 0.27, "in_the_perfect_film_in_r²SCAN": {"C_Q_MHz": -256, "η": 0.52}, "C_Q_MHz": {"r²SCAN": -282, "LAK": -281, "HSE06": -298}, "η": {"r²SCAN": 0.27, "LAK": 0.27, "HSE06": 0.26}}], "other_atoms_within_4_Å": {"columns": "the atom (and its neighbours), its distance from the defect in Å, C_Q in MHz in the perfect film in r²SCAN, the same here in r²SCAN, LAK and HSE06, and η here in r²SCAN", "rows": ["Zn 67 (4 O and 1 H, was 5 O) 1.93 13.9 23.5 23.7 24.0 0.70", "O 172 (In3, was In4) 2.37 -2.23 4.41 4.03 4.68 0.14", "O 139 (InGaZn) 2.43 5.21 5.67 5.32 5.84 0.22", "In 1 (4 O, was 5 O) 2.61 247 197 195 208 0.89", "O 107 (In2GaZn) 2.64 4.42 -3.64 -3.51 -3.78 0.67", "O 142 (InGaZn) 2.65 3.90 4.38 4.11 4.55 0.63", "O 162 (In2GaZn) 2.86 1.52 1.70 1.61 1.80 0.81", "Ga 57 (4 O) 2.91 -22.4 -17.8 -18.0 -18.6 0.67", "O 87 (InGa2Zn, was InGa2) 2.98 3.55 2.29 2.14 2.41 0.72", "O 93 (InGaZn) 3.13 -5.20 -5.58 -5.27 -5.82 0.74", "Ga 38 (4 O) 3.19 11.7 -9.8 -9.7 -10.2 0.94", "O 166 (In2Ga2) 3.41 -2.85 -3.00 -2.81 -3.14 0.69", "O 72 (InGaZn) 3.60 -3.65 3.94 3.55 4.14 0.68", "O 101 (InGa2Zn) 3.68 3.46 3.31 3.12 3.44 0.72", "In 10 (6 O) 3.70 157 -159 -157 -166 0.90", "Ga 44 (4 O) 3.75 28.1 25.9 26.2 27.1 0.85", "O 102 (InGaZn) 3.77 -3.60 -3.63 -3.32 -3.85 0.61", "Zn 69 (4 O) 3.89 24.3 23.3 23.9 23.8 0.42", "O 151 (In2GaZn) 3.96 -1.33 1.03 0.98 1.15 0.39"]}, "run_times": ["r²SCAN ground state, with core levels and field gradients, in VASP, 2 runs (174 atoms): 671 to 704 s each on 16 vCPUs (AMD EPYC, Intel Xeon).", "LAK ground state, with core levels and field gradients, in VASP (174 atoms): 1,021 s on 16 vCPUs (AMD EPYC).", "HSE06 ground state, with core levels and field gradients, in VASP (174 atoms): 3,178 s on 16 vCPUs (Intel Xeon)."]}